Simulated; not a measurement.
{"formula": "CaMnSb2", "space_group": "P4/nmm", "property": "magnetocrystalline anisotropy and orbital moments", "method": {"name": "r²SCAN with spin–orbit coupling, by second variation with a local stand-in for r²SCAN's exchange–correlation kernel in the spins' response", "program": "dft", "known_error": "On 20 ferromagnetic metals in our tests, given their measured structures and orders, it had the measured easy direction for 15 and the anisotropy constant within a factor of two for 10, but another order can reverse its sign."}, "notes": ["The finest k-mesh has 1,728 points, with 118 empty bands and a smearing of 0.1 eV.", "In the calculated order, spins are opposed in all of the Mn–Mn pairs at 3.05 Å and in none at 4.32 Å. The real crystal's pattern can be another.", "The remaining notes are on the crystal's structure and ground state.", "r²SCAN+rVV10 can give a metal moments that are too large, or that the real one lacks, and can choose the wrong order."], "structure": {"origin_choice": 2, "cell": {"a": 4.317, "c": 10.989}, "sites": [["Ca", "2c", 0.25, 0.25, 0.2741], ["Mn", "2a", 0.75, 0.25, 0], ["Sb", "2b", 0.75, 0.25, 0.5], ["Sb", "2c", 0.25, 0.25, 0.8457]], "relaxed_in": "r²SCAN+rVV10", "starting_structure": "a calculated one from the Materials Project"}, "values": {"anisotropy_constant_MJ_per_m3": null}, "ground_state": {"method": "r²SCAN+rVV10", "program": "dft", "energy_above_hull_meV_per_atom": 0, "magnetic_order": "antiferromagnetic"}, "notes_on_the_results": {"notes": ["None of the figures below is given as a value, since r²SCAN opens a gap that the crystal lacks in its ground state.", "Spin–orbit coupling is added to the collinear state by second variation. In r²SCAN the spin moments within atomic spheres are Mn ±4.08 μB. Without spin–orbit coupling, and on a rough k-mesh, the gap is about 0.1 eV, though the ground state's bands touch or overlap between its points.", "The easy axis comes out as c. Spins at right angles to it, along a, cost 0.318 meV per magnetic atom more, so K = 0.50 MJ/m³, to within about 0.04 from the k-points and their smearing.", "Orbital moments within atomic spheres, in second variation, with the spins along c and then along a, and positive where parallel to the atom's spin: Mn 0.027 and 0.023 μB."]}, "run_times": {"this_property": ["r²SCAN single point with force-theorem magnetic anisotropy (8 atoms, 216 k-points, spin-polarised): 3.1 min on 4 vCPUs (AMD EPYC).", "r²SCAN single point with force-theorem magnetic anisotropy (8 atoms, 216 k-points, 1,728-point k-mesh for the non-self-consistent bands, spin-polarised): 2.4 min on 16 vCPUs (Intel Xeon).", "pymatgen, Ewald sums of magnetic dipoles: 2 s on 4 vCPUs (Intel Xeon).", "Together these used 51 vCPU-minutes."]}}